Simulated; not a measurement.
{"formula": "K2Au2ThSe4", "space_group": "C2/m", "property": "relaxed structure and formation energy", "method": {"name": "r²SCAN+rVV10", "program": "our DFT code"}, "notes": ["The values with spin–orbit coupling rest on a further run, with no atom moved. All the others leave it out. In our tests on ThN and ThTe, the coupling raised the formation energy by 0.01 eV per atom in our DFT code, but by 0.06 and 0.03 in VASP.", "The hull is built from a list of measured and predicted phases of these elements, in the same method. Most of those were relaxed by a learned potential and then loosely by DFT, which in a few left the potential's cell as it was.", "In our tests the cohesive energies of 22 transition metals missed by 0.4 eV per atom on average, and a compound carries its elements' errors in proportion.", "In our tests the cohesive energies of Th to Cm missed by up to 1 eV per atom.", "A label such as Se1 counts that element's sites, in the structure's order.", "The formation energy is relative to bcc K, fcc Au, fcc Th and trigonal Se.", "Our list of phases has no other structure of this formula, so none was compared.", "Thorium has no stable isotope, so this crystal is radioactive."], "caution": "Some of these results are doubtful; see the notes after them.", "values": {"formation_energy_eV_per_atom": -1.195, "energy_above_hull_meV_per_atom": 62, "cohesive_energy_eV_per_atom": 4.15, "band_gap_eV": 0.7, "gap_is_direct": true, "least_direct_gap_eV": 0.7, "density_g_per_cm3": 7.06, "volume_Å3_per_atom": 26.67, "magnetic_order": "none", "formation_energy_with_spin_orbit_eV_per_atom": -1.187, "band_gap_with_spin_orbit_eV": 0.66, "least_direct_gap_with_spin_orbit_eV": 0.66, "dimensions_of_bonding": 3, "is_polar": false, "nearest_neighbours_Å": {"Au–Se": 2.6, "Th–Se": 2.93, "K–Se": 3.26}, "neighbours": {"K": "7 Se at 3.26 to 3.50 Å", "Au": "4 Se (1 at 2.60, 2 at 2.65 and 1 at 2.94 Å), 2 Au at 3.08 Å and 2 Th at 3.41 Å", "Th": "6 Se (2 at 2.93 and 4 at 2.96 Å) and 4 Au at 3.41 Å [ThSe₆ octahedron, angles 84 to 96°]", "Se1": "3 Au (2 at 2.65 and 1 at 2.94 Å), 1 Th at 2.93 Å and 3 K (2 at 3.26 and 1 at 3.38 Å)", "Se2": "1 Au at 2.60 Å, 2 Th at 2.96 Å and 4 K (2 at 3.39 and 2 at 3.50 Å)"}, "shortest_distances_of_other_pairs_Å": {"K–Au": 3.59, "K–K": 3.83}, "lowest_mixture_of_other_formulas": [{"formula": "K2ThSe3", "space_group": "C2/m", "share_of_atoms": 0.444, "formation_energy_eV_per_atom": -1.852, "structure_is_from": "Alexandria"}, {"formula": "KAuSe2", "space_group": "P4/mbm", "share_of_atoms": 0.222, "formation_energy_eV_per_atom": -0.683, "structure_is_from": "the Materials Project"}, {"formula": "KTh2Se6", "space_group": "Immm", "share_of_atoms": 0.167, "formation_energy_eV_per_atom": -1.691, "structure_is_from": "the Materials Project"}, {"formula": "Au", "share_of_atoms": 0.167}], "energy_above_that_mixture_meV_per_atom": 62}, "structure": {"cell": {"a": 15.192, "b": 4.221, "c": 7.973, "beta": 110.14}, "sites": [["K", "4i", 0.1342, 0, 0.5774], ["Au", "4i", 0.3234, 0, 0.9988], ["Th", "2a", 0, 0, 0], ["Se", "4i", 0.2004, 0, 0.2139], ["Se", "4i", 0.4873, 0, 0.2503]], "relaxed_in": "r²SCAN+rVV10", "before_relaxation": {"source": "a calculated one from the Alexandria database", "space_group": "C2/m", "cell": {"a": 15.491, "b": 4.298, "c": 8.069, "beta": 109.66}, "sites": [["K", "4i", 0.1364, 0, 0.5829], ["Au", "4i", 0.3284, 0, 0.9978], ["Th", "2a", 0, 0, 0], ["Se", "4i", 0.198, 0, 0.207], ["Se", "4i", 0.4887, 0, 0.248]]}}, "notes_on_the_results": {"notes": ["DFT reaches this structure both by itself and after a learned potential has taken the relaxation's first steps. No distortion of lower symmetry was looked for, except any that an order of spins or orbitals brings, so the crystal may be unstable against one.", "Through its 4 Se, Au shares edges with 2 Au and 2 Th, and corners with 2 Au (Au–Se–Au 105°) and 1 Th. Through its 6 Se, Th shares edges with 4 Au and 2 Th, and corners with 2 Au. That count leaves out K.", "No moments survive from a start with parallel spins.", "The band gap is direct, at Γ.", "At its size, the gap in r²SCAN+rVV10 is typically 20 to 40% too narrow, by our tests, and can be under half the real one."], "on_the_method": {"known_error": "On compounds with a large volume per atom in our tests, it missed measured formation enthalpies by 0.06 eV per atom and volumes by 1.7% on average. Its competing phases and elements may have used any of our builds. Put on one zero, their energies agreed within 0.13 meV per atom in nine of ten, but about one magnetic run in fifty ended in another state."}}, "run_times": {"relaxation_and_ground_state": ["The learned potential PET-MAD, first guess at the structure, which DFT may not use (9 atoms): 14 s on 4 vCPUs (AMD EPYC).", "Our DFT code, r²SCAN+rVV10 single point, 3 runs (9 atoms): from 22 s (36 k-points, spin-polarised) to 25 s (60 k-points) on 4 vCPUs (Intel Xeon), summing to 70 s.", "Our DFT code, r²SCAN+rVV10 single point, 3 runs (9 atoms): from 8 s to 17 s (both of those: 192 k-points) on 16 vCPUs (Intel Xeon), summing to 35 s.", "Our DFT code, r²SCAN+rVV10 relaxation (9 atoms, 80 k-points, 7 steps): 15 s on 16 vCPUs (Intel Xeon).", "Our DFT code, r²SCAN+rVV10 relaxation (9 atoms, 36 k-points, 6 steps): 25 s on 4 vCPUs (Intel Xeon).", "Our DFT code, r²SCAN+rVV10 single point with band energies (9 atoms, 108 k-points, bands at 178 k-points): 10 s on 16 vCPUs (Intel Xeon).", "Our DFT code, r²SCAN+rVV10 single point with band energies (9 atoms, 108 k-points, bands at 5 k-points): 21 s on 4 vCPUs (Intel Xeon).", "Our DFT code, r²SCAN+rVV10+SOC single point with band energies (9 atoms, 60 k-points, bands at 10 k-points): 15 s on 16 vCPUs (Intel Xeon).", "Together these used 29 vCPU-minutes."]}}